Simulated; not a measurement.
{"formula": "Mg2SiO4", "space_group": "Cmc2_1", "property": "point defect", "of": {"defect": "Mg vacancy", "site": ["Mg", "4a", 0, 0.3613, 0.169]}, "method": {"name": "r²SCAN supercell at one k-point, searched from several starting structures in PBEsol, corrected for its size, and set against HSE06's band edges", "program": "VASP 6.6.1, with our DFT code for the band edges and the permittivity, and pydefect 0.10.1 for the correction", "known_error": "This sort of defect wasn't checked systematically, but donors' levels deeper than 0.1 eV were 0.4 eV from measured ones on average, and anion vacancies' 0.6 eV, and localised holes were up to 0.8 eV too deep; formation energies were 0.5 eV off for Schottky and Frenkel pairs, nearly all in halides, and a like calculation of neutral oxygen vacancies was 0.8 eV off."}, "notes": ["At a charge of 0 or above, the vacancy's holes can bond the anions around it in many ways. So further starting structures brought those anions together, or moved one towards the empty site. The most promising new structures, if any, were also relaxed in r²SCAN, and count where it finds them clearly lower. A still lower one isn't ruled out.", "The remaining notes are on the crystal's structure and ground state.", "The gap in r²SCAN is typically 20 to 30% too narrow, by our tests."], "caution": "Some of these results are doubtful; see the notes after them.", "structure": {"cell": {"a": 2.765, "b": 9.376, "c": 9.366}, "sites": [["Mg", "4a", 0, 0.1091, 0], ["Mg", "4a", 0, 0.3613, 0.169], ["Si", "4a", 0, 0.373, 0.8143], ["O", "4a", 0, 0.0061, 0.253], ["O", "4a", 0, 0.2477, 0.361], ["O", "4a", 0, 0.2946, 0.642], ["O", "4a", 0, 0.4548, 0.9776]], "relaxed_in": "r²SCAN", "starting_structure": "a calculated one from the Materials Project"}, "values": {"host_band_gap_eV": 6.74, "stable_charges": null, "transition_levels": [{"charges": "0/-1", "above_valence_band_eV": null, "below_conduction_band_eV": null}, {"charges": "-1/-2", "above_valence_band_eV": 2.02, "below_conduction_band_eV": 4.72, "kind": "hole localised at the defect"}], "formation_energy_with_fermi_level_at_valence_band_top_eV": {"+2": 1.79, "0": null, "-1": 3.95, "-2": 5.97}, "formation_energy_with_fermi_level_in_mid_gap_eV": -0.77, "growth_for_these_energies": {"favours_the_defect": "most", "chemical_potentials_from_elements_at_0_K_eV": {"Mg": -4.8}, "in_equilibrium_with": ["the phases into which the crystal would decompose, in its place", "solid Mg₁₄Si₅O₂₄", "solid MgSiO₃ from the Materials Project", "solid Mg₃₂Si₁₆O₆₃(O₂)"]}, "opposite_growth": {"chemical_potentials_from_elements_at_0_K_eV": {"Mg": -2.67}, "in_equilibrium_with": ["the phases into which the crystal would decompose, in its place", "solid Mg₁₄Si₅O₂₄", "solid MgSiO₃ from the Materials Project", "solid Mg₃₂Si₁₆O₆₃"], "adds_to_formation_energy_eV": 2.13}, "unpaired_electrons": {"-1": 1, "-2": 0}, "capture_of_a_carrier": {"charge_before": -1, "captures": "electron", "zero_phonon_line_eV": 4.72, "relaxation_energy_eV": 1.45, "mean_phonon_energy_meV": 78, "huang_rhys_factor": 18.7, "classical_barrier_to_nonradiative_capture_eV": 1.84, "emission_peak_if_radiative_eV": 3.27, "emission_width_at_300_K_eV": 0.83}}, "ground_state": {"method": "r²SCAN", "program": "our DFT code", "energy_above_hull_meV_per_atom": 208, "magnetic_order": "none"}, "notes_on_the_results": {"notes": ["Charges from +2 to −2 were calculated, in a supercell of 112 atoms whose images lie 10.9 Å apart. There, at one mean-value k-point, away from Γ, VASP relaxed 45 defect structures with PBEsol, and then, with r²SCAN, the best at each charge that the defect held. A relaxation stops, often at its first step in the second functional, once it is predicted to gain under 4 meV more in the first or 8 meV in the second, and that gain is counted. One that runs out of steps may have up to 50 meV left. The size correction (after Kumagai and Oba) uses a static permittivity of 10.6 to 18.4 by axis. Of two sites it is on the one that is lowest at a charge of −2, by 0.43 eV in PBEsol. Its other charges were started only there, and on another site its levels may differ.", "Aligned by the mean electrostatic potential, HSE06's valence-band top lies 0.91 eV below r²SCAN's, and its conduction-band bottom 0.12 eV above r²SCAN's, whose gap is 5.71 eV with the supercell's settings. Unless it is said below, a deep level stays put while those edges move, so its depth changes by that edge's shift.", "The level (0/−1) isn't given: a further hole may well be held like the one before it, but this method can't show how deeply. At the level (−1/−2) the hole is localised on a single O (one with 2 Mg and 1 Si neighbours). Its energy is taken from the orbital that it empties, in the distorted cell with that orbital filled, since r²SCAN would spread it out, and moves with the valence-band top from r²SCAN to HSE06.", "At a charge of −2, its 6 nearest O (at first 2.00 to 2.09 Å away) move about 0.1 Å outwards. At a charge of +2, one O atom nearby moves 2.0 Å, into the empty site, and then has 2 O at 1.48 Å. At a charge of −1 the defect has the localised hole. 76% of its orbital is on one O, with 11% on another O nearby. The first O's bond to Si, of 1.65 Å, lengthens by 0.10 Å, and its 2 bonds to Mg, of 1.94 Å, lengthen by 0.07 Å.", "At a charge of 0 it or the atoms near it can rearrange, but the best such structure that was found misses being stable by 0.79 eV where it comes nearest: its 6 nearest O (at first 2.00 to 2.09 Å away) move by up to 0.2 Å outwards and 0.4 Å inwards, and two O have formed a bond of 1.56 Å.", "These energies put the crystal 180 meV per atom above its competing phases of other formulas, so it is taken as level with them, which narrows the chemical potentials' range or fixes them.", "At a charge of −1 the defect can capture an electron from the conduction-band bottom, which frees 4.72 eV. The atoms then move, by 1.7 amu^½ Å in mass-weighted distance, and give 1.45 eV to phonons, so the emission peaks at 3.27 eV. Of that relaxation, 0.46 eV is the correction for the cell's size, mostly for the ions' polarisation beyond it. The motion and its forces are only those within the cell. By the forces that set off that motion, the phonons' mean energy is 78 meV, and so the Huang–Rhys factor is 19. That makes the band 0.79 eV wide at half its height in the cold, and 0.83 eV at 300 K. The two states' parabolas cross 1.8 eV up, which is the classical barrier to capture without light. Any error in HSE06's gap passes into these energies. Stiff modes rule the phonons' mean energy, so the Huang–Rhys factor is a lower bound. The electron is taken from its band's edge, though by this method it first traps itself in this crystal, by 0.50 eV, which would lower the zero-phonon line by as much. In our tests in GaN, this method's emission peaks were 0.15 to 0.9 eV too low.", "These further numbers aren't settled. By r²SCAN's own states, at +2, +1, 0, −1 and −2, without the trapped one, the metastable (0/−1) lies 0.48 eV above the valence-band top, and (+1/−1) lies 0.91 eV above the valence-band top.", "By this method a hole also traps itself in the perfect crystal, by 0.96 eV, so no more than the rest of its depth binds it to the defect. Whether a charge more positive than 0 is stable isn't known, since that turns on an energy that this method can't give.", "These numbers aren't settled, and are only for information. The charges that came out stable are +2, −1 and −2. With the Fermi level at the valence-band top, the formation energy came out at 2.67 eV at a charge of +1 and 3.86 eV or less at 0. A bound isn't a run's energy, but that of the next charge with a weakly bound carrier added. Counted from the valence-band top, the runs put the level (+2/−1) at 0.72 eV.", "O₂ is taken as no richer than at 1000 K and 1 bar, and all else is at 0 K. With the Fermi level less than 3.76 eV below the conduction-band bottom its energy is below zero, so it would form until it had pushed the Fermi level back. No growth is in equilibrium with so unstable a crystal. Its own atoms' chemical potentials are on average 0.18 eV higher than those that are used, and one element's may be many times that, which would shift the formation energies, but not the levels.", "Only the nearest neighbours are listed, so longer bonds may be left out. HSE06 often makes so wide a gap too narrow, by a few tenths of an eV or, in the widest, by over 2 eV, so levels may lie further from one edge or both than is given, and one just inside the true gap may be missed. The edges' error also passes into the formation energies of charged states, and of those with a shallow or localised carrier.", "The remaining notes are on the crystal's structure and ground state.", "The crystal lies 208 meV per atom above another structure of this formula, a measured one (COD 9014297) in space group Pnma."]}, "run_times": {"this_property": ["Our DFT code, r²SCAN single point (14 atoms, 80 k-points): 11 s on 4 vCPUs (AMD EPYC).", "Our DFT code, HSE06 single point with band energies (14 atoms, 40 k-points, bands at 1 k-point): 22 s on 16 vCPUs (AMD EPYC).", "Our DFT code, r²SCAN single point with band energies (14 atoms, 225 k-points, bands at 4 k-points): 17 s on 4 vCPUs (AMD EPYC).", "Our DFT code, r²SCAN DFPT Γ-point phonons, permittivity and Born charges with their ground state (14 atoms, 80 k-points, further k-points of its own for the field's response): 29 s on 16 vCPUs (AMD EPYC).", "pydefect, finite-size charge corrections, 44 runs: 2 to 5 s each on 4 vCPUs (AMD EPYC), summing to 1.9 min.", "Its runs, timed or not, include those on the perfect crystal, and any on an element, but not those behind its hull of competing phases."]}}